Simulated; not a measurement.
{"formula": "Ba2Ca2Bi2Se", "space_group": "I4/mmm", "property": "Seebeck coefficient against doping and temperature", "of": {"carriers": "electrons"}, "method": {"name": "Boltzmann equation at a constant relaxation time, on HSE06's bands with spin–orbit coupling, as our own script fitted them to its levels and r²SCAN's", "program": "The DFT code and BoltzTraP2 26.3.1", "known_error": "In our tests on 16 doped crystals with gaps under 1 eV in r²SCAN, it missed 66 measured coefficients by 20 μV/K in the median, and nine in ten by under 70. Our checks add no k-points between the lines that a note describes, so a value can occasionally be off by several times what they show, above all where many bands cross near an edge, as in a supercell."}, "notes": ["Each mass is that of one parabolic band with as many electrons and the same conductivity or Seebeck coefficient. Those are of the electrons alone, and count the undoped crystal's own among them.", "The values without an axis are for grains of all orientations side by side.", "While one sign of carrier conducts, the coefficient depends on how the relaxation time changes with energy, and not on its length. The second set of values has scattering in proportion to the density of states, which in doped crystals missed measurements by more, nearly always falling short, and sometimes had the wrong sign.", "Doping only moves the Fermi level in the static crystal's bands, which is crude at 10²¹ per cm³. Phonon drag and polarons are left out, and whether the crystal can be so doped or so heated isn't calculated.", "The remaining notes are on the crystal's structure and ground state.", "The ground state's two gaps alone don't show whether spin–orbit coupling has inverted the bands.", "Without spin–orbit coupling, the gap in r²SCAN+rVV10 of a compound of Pb, Bi or Po can be far wider than the real one, as it is in PbTe and Bi₂Te₃.", "With spin–orbit coupling a gap in r²SCAN+rVV10 is usually too narrow, unless the bands are inverted, so it needn't be nearer the real one than the gap without."], "caution": "Some of these results are doubtful; see the notes after them.", "structure": {"cell": {"a": 5.377, "c": 18.264}, "sites": [["Ba", "4e", 0, 0, 0.1759], ["Ca", "4c", 0, 0.5, 0], ["Bi", "4e", 0, 0, 0.3734], ["Se", "2a", 0, 0, 0]], "relaxed_in": "r²SCAN+rVV10", "starting_structure": "a calculated one from the Alexandria database"}, "values": {"net_doping_per_cm3": [1e+18, 1e+19, 1e+20, 1e+21], "seebeck_coefficient_microvolt_per_K": {"300 K": [-332, -154, -54, null], "600 K": [-365, -248, -100, null], "900 K": [-50, -263, -147, null]}, "seebeck_coefficient_with_scattering_by_density_of_states_microvolt_per_K": {"300 K": [-273, -97, -15, null], "600 K": [-334, -175, -37, null], "900 K": [-155, -208, -69, null]}, "seebeck_coefficient_by_axis_microvolt_per_K": {"a": {"300 K": [-332, -154, -55, null], "600 K": [-373, -249, -103, null], "900 K": [-79, -270, -148, null]}, "c": {"300 K": [-335, -158, -32, null], "600 K": [-261, -233, -58, null], "900 K": [205, -166, -127, null]}}, "conductivity_over_relaxation_time_1e18_per_ohm_m_s": {"300 K": [0.12, 1.1, 7.4, null], "600 K": [0.1, 0.88, 6.7, null], "900 K": [0.37, 0.81, 6.0, null]}, "conductivity_over_relaxation_time_by_axis_1e18_per_ohm_m_s": {"a": {"300 K": [0.16, 1.5, 10, null], "600 K": [0.15, 1.2, 9.5, null], "900 K": [0.5, 1.1, 8.5, null]}, "c": {"300 K": [0.023, 0.21, 1.4, null], "600 K": [0.022, 0.17, 1.1, null], "900 K": [0.12, 0.16, 0.9, null]}}, "undoped_seebeck_coefficient_microvolt_per_K": {"300 K": 58, "600 K": 31, "900 K": 24}, "undoped_seebeck_coefficient_with_scattering_by_density_of_states_microvolt_per_K": {"300 K": -316, "600 K": -183, "900 K": -112}, "undoped_seebeck_coefficient_by_axis_microvolt_per_K": {"a": {"300 K": 17, "600 K": -4, "900 K": -7}, "c": {"300 K": null, "600 K": 306, "900 K": 263}}, "undoped_conductivity_over_relaxation_time_1e18_per_ohm_m_s": {"300 K": 0.00022, "600 K": 0.049, "900 K": 0.36}, "undoped_conductivity_over_relaxation_time_by_axis_1e18_per_ohm_m_s": {"a": {"300 K": 0.0003, "600 K": 0.065, "900 K": 0.48}, "c": {"300 K": 6.7e-05, "600 K": 0.017, "900 K": 0.13}}, "undoped_carriers_of_each_sign_per_cm3": {"300 K": 920000000000000.0, "600 K": 2.7e+17, "900 K": 2.4e+18}, "fermi_level_above_the_conduction_band_bottom_eV": {"300 K": [-0.03, 0.04, 0.2, null], "600 K": [-0.13, -0.01, 0.18, null], "900 K": [-0.18, -0.08, 0.15, null]}, "conductivity_mass_in_electron_masses": {"300 K": [0.24, 0.26, 0.38, null], "600 K": [0.3, 0.32, 0.42, null], "900 K": [0.38, 0.39, 0.47, null]}, "seebeck_mass_in_electron_masses": {"300 K": [0.28, 0.29, 0.39, null], "600 K": [0.33, 0.34, 0.39, null], "900 K": [0.37, 0.38, 0.43, null]}, "highest_power_factor_over_relaxation_time_1e10_W_per_m_K2_s": {"300 K": 2.6, "600 K": 8.5, "900 K": 20}, "doping_at_that_power_factor_per_cm3": {"300 K": 1e+19, "600 K": 7e+20, "900 K": 8e+20}, "seebeck_coefficient_at_that_power_factor_microvolt_per_K": {"300 K": -140, "600 K": -56, "900 K": -83}, "with_a_coefficient_of_at_least_100_microvolt_per_K": {"highest_power_factor_over_relaxation_time_1e10_W_per_m_K2_s": {"600 K": 7.2, "900 K": 13}, "doping_at_that_power_factor_per_cm3": {"600 K": 5e+19, "900 K": 3e+20}, "seebeck_coefficient_at_that_power_factor_microvolt_per_K": {"600 K": -136, "900 K": -100}}, "gap_of_these_bands_eV": 0.45}, "ground_state": {"method": "r²SCAN+rVV10", "program": "dft", "energy_above_hull_meV_per_atom": 34, "magnetic_order": "none"}, "notes_on_the_results": {"notes": ["The bands are r²SCAN's, corrected by a fit to HSE06's own levels at 48 k-points. Near the edges the fit misses a point that is left out of it by about 13 meV, on average.", "The bands have a gap of 0.45 eV, against a gap of 0.33 eV in r²SCAN with spin–orbit coupling. HSE06 was made self-consistent on a thin k-mesh, which can widen a narrow gap by about 0.05 eV.", "Within 0.3 eV of their bottom, the conduction bands have minima at the zone-boundary point k = (0, 0, 1) (one valley). Here k is in the reciprocal axes of the conventional cell. Valleys with a barrier of under 15 meV between them count as one. Where two bands cross, the interpolation can make the crossing look like a valley.", "The sums count the calculated bands' states within 1.2 eV of the band edges, with BoltzTraP2's limit on the Fermi function's argument (fd._FD_XMAX) set to 60. For the second set, our script finds the mean squared velocity at each energy in bins of 0.005 meV, on up to eight randomly shifted k-meshes.", "BoltzTraP2 interpolated the bands from 251 k-points that symmetry leaves distinct, and misses further points near the edges by about 1 meV. The crystal's lattice planes lie up to 9.1 Å apart, so each k-point near a band edge was put on a line of 12 across the zone, at right angles to those planes. As a check, the sums were repeated with lines of half as many, and with a Fourier series that is smoother from one line to the next, each time with other random shifts. That changes the given tables of Seebeck coefficients and conductivities by 5% or less, with a coefficient's size taken as at least 86 μV/K and at most 500. Any that it changes by over 5%, or doesn't give, is null, as is an axis's coefficient wherever its conductivity is. So is any mass or power factor that rests on one, or itself changes by over 10%, or whose best doping isn't settled.", "The undoped crystal's own electrons and holes change the coefficient by 10 μV/K or more up to 10¹⁸ per cm³ at 600 K and up to 10¹⁹ at 900 K, and the second set's often at heavier doping and lower temperature too. Those values hang on the gap, and on giving electrons and holes the same relaxation time.", "The undoped values hang on the gap, and the coefficient above all on the assumption that electrons and holes have the same relaxation time. At 300, 600 and 900 K the two sets disagree even in its sign, so the bands alone don't settle it. At 300 K they hold only for a perfect crystal, since a real one's defects can outnumber so few carriers.", "A Seebeck coefficient is also null where the Fermi level would lie over 0.5 eV beyond the gap, which wasn't calculated.", "The highest power factor is sought among the dopings of 10¹⁷ to 10²¹ per cm³ that give the coefficient the carriers' own sign, and leave the Fermi level within 0.5 eV of the gap. At 600 and 900 K it is still rising at one of those limits. At 600 and 900 K its coefficient is under 100 μV/K in size, so the carriers' own conduction of heat would leave a poor thermoelectric."]}, "run_times": {"this_property": ["r²SCAN single point, 2 runs (7 atoms): 9 s (36 k-points) and 11 s (147 k-points) on 4 vCPUs (AMD EPYC).", "r²SCAN single point with band energies, 2 runs (7 atoms, 100 k-points): 9 s (bands at 10 k-points) and 15 s (bands at 59 k-points) on 4 vCPUs (AMD EPYC).", "r²SCAN+SOC single point with band energies, 4 runs (7 atoms, 64 k-points): from 16 s (bands at 43 k-points) to 26 s (bands at 33 k-points) on 16 vCPUs (Intel Xeon), summing to 82 s.", "r²SCAN+SOC single point with band energies, 2 runs (7 atoms, 64 k-points): 17 s (bands at 4 k-points) and 30 s (bands at 6 k-points) on 4 vCPUs (Intel Xeon).", "Gaussian-process model of a hybrid's correction to the bands, 4 runs: 1 to 2 s each on 4 vCPUs (AMD EPYC), summing to 6 s.", "HSE06+SOC single point with band energies, 3 runs (7 atoms, 3×3×3 k-mesh, light settings): from 88 s to 2.5 min (both of those: bands at 12 k-points) on 16 vCPUs (Intel Xeon), summing to 6.6 min.", "r²SCAN+SOC single point with band energies (7 atoms, 64 k-points, bands at 140 k-points): 81 s on 16 vCPUs (Intel Xeon).", "BoltzTraP2, band interpolation and Boltzmann transport, 3 runs (7 atoms, 8 bands): from 12 s to 15 s (both of those: 251 irreducible k-points) on 4 vCPUs (AMD EPYC), summing to 40 s.", "BoltzTraP2, band interpolation and search for valleys (7 atoms, 8 bands, 117 irreducible k-points): 5 s on 4 vCPUs (AMD EPYC).", "Together these used 2.6 vCPU-hours."]}}